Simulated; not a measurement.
{"formula": "Bi2Ti2O7", "space_group": "C2/m", "property": "surface energy and band edges", "of": {"face": "(1 1 0)", "termination": "O, with O at 0.30 Å and Bi at 0.90 Å beneath it as cut"}, "method": {"name": "r²SCAN on a slab", "program": "dft"}, "notes": ["The cut breaks 13.9 Bi–O (2.23 to 2.31 Å) bonds per nm², for the two new faces together.", "The slab is bare and stoichiometric. A learned potential (PET-OMat) chose its cut and starting positions, from which r²SCAN relaxed it.", "The values leave out spin–orbit coupling.", "The remaining notes are on the crystal's structure and ground state.", "With spin–orbit coupling a gap in r²SCAN is usually too narrow, so it needn't be nearer the real one than the gap without."], "caution": "Some of these results are doubtful; see the notes after them.", "structure": {"cell": {"a": 7.598, "b": 8.203, "c": 5.18, "beta": 96.2}, "sites": [["Bi", "4g", 0, 0.2845, 0], ["Ti", "4i", 0.2391, 0, 0.4594], ["O", "2c", 0, 0, 0.5], ["O", "4i", 0.3922, 0, 0.7719], ["O", "8j", 0.2254, 0.3279, 0.7408]], "relaxed_in": "r²SCAN", "starting_structure": "a calculated one from the Alexandria database", "slab": {"atoms": 22, "thickness_A": 11.1, "surface_cell": {"a": 5.18, "b": 5.59, "gamma": 85.8}}}, "values": {"surface_energy_J_per_m2": null, "ionisation_energy_eV": null, "electron_affinity_eV": null}, "ground_state": {"method": "r²SCAN", "program": "dft", "energy_above_hull_meV_per_atom": 47, "magnetic_order": "none"}, "notes_on_the_results": {"notes": ["More than 3.5 Å below the face, neighbouring atoms move 0.6 Å against each other as the slab relaxes, so it may no longer be a piece of this crystal. So its figures are unreliable, and none is given as a value.", "The remaining notes are on the crystal's structure and ground state.", "Another structure of this formula, one from the Materials Project in space group Pna2_1, lies 29 meV per atom below the crystal.", "Without spin–orbit coupling, a wide gap in r²SCAN of an oxide of Bi is typically within about 10% of the measured edge of absorption."], "on_the_method": {"known_error": "None applies, since it gives no value."}}, "run_times": {"this_property": ["The learned potential PET-OMat, first guess at the structure, which DFT may not use (11 atoms): 10 s on 4 vCPUs (Intel Xeon).", "The learned potential PET-OMat, screening and relaxations of candidate slabs, 3 runs (at most 128 atoms): from 70 s (1 face) to 11 min (13 faces) on 16 vCPUs (AMD EPYC), summing to 14 min.", "r²SCAN relaxation in a fixed cell, 4 runs (cell with vacuum): from 22 s (33 atoms, 12 k-points, 6 steps) to 27 s (55 atoms, 12 k-points, 5 steps) on 16 vCPUs (AMD EPYC), summing to 96 s.", "r²SCAN single point, 6 runs: from 8 s (11 atoms, 80 k-points) to 66 s (33 atoms, 6 k-points, cell with vacuum) on 4 vCPUs, summing to 2.7 min.", "r²SCAN single point, 2 runs (cell with vacuum): 14 s (55 atoms, 12 k-points) and 16 s (33 atoms, 16 k-points) on 16 vCPUs (AMD EPYC).", "r²SCAN single point with band energies (55 atoms, 12 k-points, bands at 29 k-points, cell with vacuum): 43 s on 16 vCPUs (AMD EPYC).", "r²SCAN single point with band energies, 2 runs (11 atoms, bands at 1 k-point): 8 s (36 k-points) and 8 s (54 k-points) on 4 vCPUs (AMD EPYC).", "HSE06 single point with band energies (11 atoms, 36 k-points, bands at 4 k-points): 13 s on 16 vCPUs (AMD EPYC).", "HSE06 single point (33 atoms, 6 k-points, cell with vacuum): 4.0 min on 16 vCPUs (AMD EPYC).", "Together these used 5.7 vCPU-hours.", "These runs were for 3 cuts of its faces together."]}}